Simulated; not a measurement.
{"formula": "Zr3Fe4Sn4", "space_group": "Pnma", "property": "Bader charges", "method": {"name": "r²SCAN, with Bader's analysis of the density", "program": "our DFT code", "known_error": "In our tests on over 100 crystals, our DFT code's and VASP's mean charges of an element differed by 0.01 e in the median, and by about 0.3 e at most, in perchlorates, where our DFT code's match a calculation with all the electrons."}, "notes": ["Sites are numbered by element in the order of the structure's list, and are given only where an element's atoms differ by 0.05 e or more.", "A Bader charge is not an oxidation state: in a salt it's usually smaller, and in an alloy it also counts how the atoms share the space.", "Our own script averages the atoms' charges, and gives any maximum of the density on a bond between two like atoms of a non-metal or metalloid to those atoms.", "Electrons between the atoms, as in an electride, count as an atom's unless the density has a maximum there.", "The values leave out spin–orbit coupling.", "The remaining notes are on the crystal's structure and ground state.", "r²SCAN puts the magnetic metals Cr, Fe and Co too low in energy beside many of their compounds, so one that has been made can seem unstable, most of all where that element is among its competing phases.", "r²SCAN can give a metal moments that are too large, or that the real one lacks, and can choose the wrong order."], "structure": {"cell": {"a": 8.217, "b": 9.005, "c": 10.751}, "sites": [["Zr", "4c", 0.0572, 0.25, 0.0544], ["Zr", "8d", 0.0552, 0.549, 0.6357], ["Fe", "4c", 0.136, 0.25, 0.7647], ["Fe", "4c", 0.1929, 0.25, 0.523], ["Fe", "8d", 0.207, 0.0084, 0.9012], ["Sn", "4c", 0.2377, 0.25, 0.2892], ["Sn", "4c", 0.39, 0.25, 0.9208], ["Sn", "8d", 0.1109, 0.5682, 0.1438]], "relaxed_in": "r²SCAN", "starting_structure": "a calculated one from the Open Quantum Materials Database"}, "values": {"mean_charges_e": {"Zr": 1.31, "Fe": -0.2, "Sn": -0.78}, "charges_of_unlike_sites_e": {"Zr1": 1.36, "Zr2": 1.29, "Fe1": -0.07, "Fe2": -0.23, "Fe3": -0.26, "Sn1": -1.04, "Sn2": -0.79, "Sn3": -0.65}, "mean_basin_volumes_Å3": {"Zr": 15.7, "Fe": 14.7, "Sn": 23.3}}, "ground_state": {"method": "r²SCAN", "program": "our DFT code", "energy_above_hull_meV_per_atom": 61, "magnetic_order": "antiferromagnetic"}, "run_times": {"this_property": ["Our DFT code, r²SCAN single point with Bader charges (44 atoms, 120 k-points, spin-polarised): 16 min on 16 vCPUs (AMD EPYC)."]}}